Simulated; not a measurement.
{"formula": "Cr2Cu2As3O", "space_group": "P4/nmm", "property": "Bader charges", "method": {"name": "r²SCAN+rVV10, with Bader's analysis of the density", "program": "our DFT code", "known_error": "In our tests on over 100 crystals, our DFT code's and VASP's mean charges of an element differed by 0.01 e in the median, and by about 0.3 e at most, in perchlorates, where our DFT code's match a calculation with all the electrons."}, "notes": ["Sites are numbered by element in the order of the structure's list, and are given only where an element's atoms differ by 0.05 e or more.", "A Bader charge is not an oxidation state: in a salt it's usually smaller, and in an alloy it also counts how the atoms share the space.", "Our own script averages the atoms' charges, and gives any maximum of the density on a bond between two like atoms of a non-metal or metalloid to those atoms.", "Electrons between the atoms, as in an electride, count as an atom's unless the density has a maximum there.", "The remaining notes are on the crystal's structure and ground state.", "r²SCAN+rVV10 can give a metal moments that are too large, or that the real one lacks, and can choose the wrong order."], "caution": "The crystal's structure or ground state is in some doubt; see the notes after the results.", "values": {"mean_charges_e": {"Cr": 1.24, "Cu": 0.16, "As": -0.5, "O": -1.29}, "charges_of_unlike_sites_e": {"Cr1": 0.96, "Cr2": 1.51, "As1": -0.35, "As2": -0.45, "As3": -0.7}, "mean_basin_volumes_Å3": {"Cr": 11.2, "Cu": 13.0, "As": 21.6, "O": 13.2}}, "structure": {"origin_choice": 2, "cell": {"a": 3.831, "c": 17.221}, "sites": [["Cr", "2c", 0.25, 0.25, 0.117], ["Cr", "2c", 0.25, 0.25, 0.4734], ["Cu", "4f", 0.75, 0.25, 0.2477], ["As", "2a", 0.75, 0.25, 0], ["As", "2c", 0.25, 0.25, 0.3308], ["As", "2c", 0.25, 0.25, 0.8428], ["O", "2b", 0.75, 0.25, 0.5]], "relaxed_in": "r²SCAN+rVV10", "starting_structure": "a calculated one, made by putting other elements into a structure from the Materials Project or the Crystallography Open Database and relaxing it with the learned potential PET-OMat"}, "ground_state": {"method": "r²SCAN+rVV10", "program": "our DFT code", "energy_above_hull_meV_per_atom": 224, "magnetic_order": "antiferromagnetic"}, "notes_on_the_results": {"notes": ["The remaining notes are on the crystal's structure and ground state.", "The crystal's relaxation moved far from the starting structure.", "The crystal's strongest bonds, judged by their lengths, formed layers before its relaxation, and now form a three-dimensional network."]}, "run_times": {"this_property": ["Our DFT code, r²SCAN+rVV10 single point with Bader charges (32 atoms, 162 k-points, spin-polarised): 85 s on 16 vCPUs (AMD EPYC)."]}}